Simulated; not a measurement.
{"formula": "LiAuO2", "space_group": "I4_122", "property": "Bader charges", "method": {"name": "r²SCAN, with Bader's analysis of the density", "program": "our DFT code", "known_error": "In our tests on over 100 crystals, our DFT code's and VASP's mean charges of an element differed by 0.01 e in the median, and by about 0.3 e at most, in perchlorates, where our DFT code's match a calculation with all the electrons."}, "notes": ["A Bader charge is not an oxidation state: in a salt it's usually smaller, and in an alloy it also counts how the atoms share the space.", "Our own script averages the atoms' charges, and gives any maximum of the density on a bond between two like atoms of a non-metal or metalloid to those atoms.", "The values leave out spin–orbit coupling.", "The remaining notes are on the crystal's structure and ground state.", "In our tests on compounds of Rh, Ir, Pd, Pt or Au with oxygen or a halogen, the gap in r²SCAN was typically 30 to 50% narrower than HSE06's, which may itself be too wide.", "With spin–orbit coupling a gap in r²SCAN is usually too narrow, so it needn't be nearer the real one than the gap without."], "caution": "The crystal's structure or ground state is in some doubt; see the notes after the results.", "structure": {"cell": {"a": 4.211, "c": 10.593}, "sites": [["Li", "4a", 0, 0, 0], ["Au", "4b", 0, 0, 0.5], ["O", "8f", 0.7538, 0.25, 0.125]], "relaxed_in": "r²SCAN", "starting_structure": "a calculated one from the Materials Project"}, "values": {"mean_charges_e": {"Li": 0.9, "Au": 1.11, "O": -1.01}, "mean_basin_volumes_Å3": {"Li": 3.1, "Au": 18.5, "O": 12.7}}, "ground_state": {"method": "r²SCAN", "program": "our DFT code", "energy_above_hull_meV_per_atom": 17, "magnetic_order": "none"}, "notes_on_the_results": {"notes": ["The remaining notes are on the crystal's structure and ground state.", "The crystal lies 17 meV per atom above another structure of this formula, one built by analogy with a form of LiAgO₂, in space group P4_2/mmc."]}, "run_times": {"this_property": ["Our DFT code, r²SCAN single point with Bader charges (8 atoms, 400 k-points): 19 s on 4 vCPUs (Intel Xeon)."]}}